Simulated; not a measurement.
{"film": "amorphous In–Ga–Zn oxide (In:Ga:Zn = 1:4:1)", "defect": "one added H", "method": "Plane-wave PAW DFT in VASP 6.6.1, with the potentials In_d, Ga_d_GW, Zn, O and H, at 450 eV, in a periodic amorphous cell of about 72 metal atoms, made self-consistent at the one k-point (¼, ¼, ¼). Each run begins with a rough one in PBEsol, which in a charged cell gives a BRMIX warning, as it starts from neutral atoms. Every run is a single point at a structure that r²SCAN relaxed in our DFT code, in a cell that a learned potential had quenched. A defect's structure is a minimum from a search about one site. It needn't be the lowest there, nor its charge the stable one. The cell has one defect for about 100 O, and a uniform background cancels any charge. Its O are matched to the perfect film's by the least movement, which also names any vacant site, and a distance from the defect is from the nearest of that site and its H. r²SCAN and LAK are meta-GGAs, and HSE06 is a screened hybrid. A shift is a core electron's binding energy, as XPS sees it, less its element's mean in the perfect cell. An initial-state shift has no hole, and is that of the depth of r²SCAN's 1s level, for the metals too. A shift with the hole comes from the cost in total energy of taking an electron from one atom's O 1s, In 3d, Ga 2p or Zn 2p shell and out of the cell, while the valence electrons relax, without spin, and the atoms and the other core electrons are held. That cost less the 1s level's depth is set against its mean over eight O, or two atoms of that metal, drawn at random from the perfect cell, and the difference is added to the initial-state shift. A defect's cell is aligned with the perfect one on the levels of the half of the atoms that lie furthest from the defect. The atoms described are any hydroxyl's O, the nearest metal to any H on metal and, where electrons are trapped, the nearby metal or pair of metals whose spheres gain most s electrons in r²SCAN. Beside an H, those must also match the metals that hold the electrons in our DFT code. If that leaves no O or no metal, the most changed one is added, which is that within 4 Å whose 1s level the defect moves most, up or down. In, Ga and Zn count as bonded to O within 2.65, 2.35 and 2.5 Å, and to H within 2.45, 2.2 and 2.25, and H to O within 1.3.", "film's_making": "The film is modelled by 8 cubic, periodic and stoichiometric cells of 174 atoms, with no surface and no hydrogen of their own. A learned potential cooled each from a melt, at 10 K/ps from 1,900 to 700 K, at no pressure. r²SCAN relaxed the cells to zero pressure, though a cube keeps a shear stress of about 1 GPa, and aged them: it put a vacancy (neutral, and +2) or a proton at each O, or a hydride beside each metal atom, relaxed, undid that and relaxed again, and kept any form that was over 0.04 eV lower with no O–O or metal–metal bond. A wider search can still find lower ones. A sputtered or ALD film isn't made so, and its structure may differ.", "known_errors": "An initial-state shift can have the wrong sign beside a defect: in our first 450 or so defects, r²SCAN's hole added 0.4 to 1.0 eV at a hydroxyl, and took 0.3 to 1.0 eV from a metal with trapped electrons, 0.2 ± 0.1 from a hydride's metal and 0.1 ± 0.2 from an O beside a vacancy. Beside a charged defect that was alone, with no free carriers, the shifts would be roughly 0.2 eV higher for each positive charge and lower for each negative one, which can be 100% of them, and that isn't added. The few drawn atoms leave the zero of the shifts with a hole unsure by about 0.04 eV, or 8% of a shift of 0.5 eV. In five defects' cells, a cutoff of 600 eV or four k-points moved r²SCAN's shifts by at most 0.01 eV, or 2% of their mean size. Between gases, such shifts were within about 5% of those of PySCF with all electrons, though each metal had only two or three gases. No larger cell was tried, and no second code has repeated a film.", "lab_check": "Against hydroxyls' measured O 1s shifts in eight crystalline hydroxides and oxyhydroxides, r²SCAN's were 14% (0.16 eV) off on average, mostly too small, which passes our bar of 25%. LAK's and HSE06's were 12% off. In amorphous InGaZnO₄, ZnGa₂O₄ and ZnAl₂O₄, seven separations of O 1s from a metal's line, less the same in that metal's own oxide, were 92% (0.23 eV) off in r²SCAN, which misses that bar, though the sources themselves scatter by 0.1 to 0.3 eV. The shifts of metal–metal bonds in GaSe and InSe had the right sign and were 33% too small, but are too few for a test. No shift at a vacancy or a hydride was checked.", "series": "XPS shifts: added H atoms in amorphous In–Ga–Zn oxide (In:Ga:Zn = 1:4:1)", "cell": {"name": "cell 1, site 158", "atoms_with_no_defect": "In12 Ga48 Zn12 O102", "side_Å": 12.91, "film's_density_g/cm³": 5.53}, "charge": "+1", "hydrogen_is": "a hydroxyl", "atoms_within_4_Å_of_the_defect_or_described_below,_by_their_numbers_in_this_cell,_xyz_in_Å": "H 174: 0.00 0.00 0.00; O 173: 0.38 -0.57 -0.70; O 158: -0.37 1.89 0.74; Ga 16: 1.32 0.62 -2.04; Ga 13: 2.03 -1.49 -0.15; O 110: -2.47 -0.01 -0.57; Ga 49: -1.61 -0.66 -2.10; Ga 55: -2.09 1.76 -0.04; Ga 25: 1.34 2.46 0.36; O 160: -0.48 0.69 -2.80; O 163: 2.81 0.11 -0.91; O 96: 2.20 -1.06 1.75; O 141: 1.41 2.43 -1.50; O 76: 0.50 -3.24 0.29; O 115: -2.54 1.04 1.90; Ga 51: 2.02 0.44 2.74; O 83: 0.33 0.40 3.46; O 146: 2.47 1.86 1.68; O 87: -1.51 -2.50 -2.00; In 1: -0.97 1.94 2.98; In 7: -3.41 -0.78 1.27; O 154: 2.25 -2.32 -1.91; Ga 58: -0.82 -3.37 1.62; O 113: -2.26 2.60 -1.78; O 74: -2.52 -2.76 1.29; Ga 41: -0.32 -3.71 -1.36", "atoms": [{"line": "O 1s of atom 173", "is": "a hydroxyl's O", "neighbours_(and_how_many_O_each_metal_has)": "Ga at 1.97 Å (5 O), Ga at 2.03 Å (5 O); H at 0.976 Å", "from_the_defect_Å": 0.98, "in_the_perfect_film": "Ga at 1.88 Å (5 O), Ga at 1.91 Å (6 O), Ga at 2.02 Å (5 O)", "moved_from_there_Å": 0.27, "initial-state_shift_in_r²SCAN_eV": 0.95, "of_which_the_change_from_the_perfect_film_eV": 1.72, "shift_with_the_hole_eV": {"r²SCAN": 1.54, "LAK": 1.65, "HSE06": 1.54}}, {"line": "Ga 2p of atom 16", "is": "the most changed metal within 4 Å", "neighbours": "O at 1.84, 1.90, 1.94, 1.96 and 2.03 Å; nearest metal Ga at 2.92 Å", "from_the_defect_Å": 2.51, "in_the_perfect_film": "O at 1.86, 1.88, 1.92, 1.98 and 1.98 Å; nearest metal Ga at 2.82 Å", "moved_from_there_Å": 0.05, "initial-state_shift_in_r²SCAN_eV": 0.24, "of_which_the_change_from_the_perfect_film_eV": 0.66, "shift_with_the_hole_eV": {"r²SCAN": 0.28, "LAK": 0.32, "HSE06": 0.3}}], "other_atoms_within_4_Å": {"columns": "the atom (and its neighbours), its distance from the defect in Å, its initial-state shift in r²SCAN, and the change in that from the perfect film, in eV", "rows": ["O 158 (InGa2) 2.06 0.17 0.31", "Ga 13 (5 O, was 6 O) 2.52 0.07 0.30", "O 110 (InGa2) 2.53 0.01 0.29", "Ga 49 (4 O, was 5 O) 2.73 0.07 0.45", "Ga 55 (5 O) 2.73 0.15 0.18", "Ga 25 (4 O) 2.83 0.33 0.13", "O 160 (Ga3) 2.92 0.26 0.61", "O 163 (Ga3) 2.95 -0.18 0.36", "O 96 (InGa2) 3.00 -0.06 0.17", "O 141 (Ga3) 3.18 0.70 0.17", "O 76 (InGa2, was InGa3) 3.30 0.67 0.01", "O 115 (In2Ga2) 3.34 -0.11 0.14", "Ga 51 (4 O) 3.43 -0.23 0.08", "O 83 (InGa2) 3.50 0.06 0.07", "O 146 (Ga2Zn) 3.52 0.09 0.07", "O 87 (InGa2) 3.54 -0.08 0.25", "In 1 (6 O) 3.69 -0.14 0.13", "In 7 (6 O) 3.72 0.18 0.06", "O 154 (Ga3) 3.75 -0.65 0.21", "Ga 58 (4 O) 3.83 0.16 -0.02", "O 113 (InGa2) 3.87 0.33 0.14", "O 74 (InGa2) 3.95 0.28 0.01", "Ga 41 (4 O) 3.97 -0.04 0.10"]}, "initial-state_shifts_in_r²SCAN_of_the_cell's_101_O_other_than_a_hydroxyl's": {"mean_change_from_the_perfect_film_of_the_14_within_4_Å_eV": 0.2, "greatest_eV": {"here": 1.42, "at_the_same_sites_in_the_perfect_film": 1.32}, "number_over_+0.8_eV": {"here": 2, "at_the_same_sites_in_the_perfect_film": 2}}, "rough_addition_to_the_shifts_beside_the_defect_if_it_were_alone,_with_no_background_or_free_carriers,_as_a_point_charge_in_the_film's_calculated_static_permittivity_eV": 0.22, "mean_seconds_for_one_hole_on_16_vCPUs,_with_the_last_two_starting_from_r²SCAN's_orbitals": {"the start in PBEsol": 290, "r²SCAN": 562, "LAK": 507, "HSE06": 2754}, "run_times": ["r²SCAN ground state, with core levels and field gradients, in VASP, 2 runs (174 to 175 atoms): 453 to 912 s each on 16 vCPUs (AMD EPYC, Intel Xeon).", "single points with a core hole in r²SCAN, then LAK, then HSE06, in VASP, 2 runs (175 atoms): 4,024 to 4,205 s each on 16 vCPUs (Intel Xeon).", "LAK ground state, with core levels and field gradients, in VASP (175 atoms): 1,061 s on 16 vCPUs (AMD EPYC).", "HSE06 ground state, with core levels and field gradients, in VASP (175 atoms): 3,393 s on 16 vCPUs (AMD EPYC)."]}